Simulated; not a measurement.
{"step": "Ru(cymene)(chd)* → Ru(cyclo[CH2CHCHCHCHCH])(cymene)* + H*", "covered_by": "cymene*, 1 in the cell, or 0.6 a nm²", "abbreviations": {"cymene": "p-cymene, C10H14", "chd": "1,3-cyclohexadiene, C6H8"}, "face": "Ru(10-15)", "about": "Part of a network of reactions for the thermal atomic layer deposition of Ru on itself. The slab was cut from the crystal at rev-vdW-DF2's lattice (a = 2.711, c = 4.276 Å), and is 7.2 Å thick, with its lowest 50% of atoms held. It has narrow (0001) terraces, between steps of both close-packed sorts. In rev-vdW-DF2's tests of this slab with Cl, CO and an adatom, a finer k-mesh than the energies' moved an energy of adsorption by up to 0.01 eV (0.6%), a wider cell (where the site was the same) by 0.01 eV (0.6%), and more held layers by 0.13 eV (7.0%), where the percentages are of those energies' mean size.", "method": "Plane-wave PAW DFT in our DFT code. rev-vdW-DF2 made the structures and vibrations, from starts that learned potentials proposed, and r²SCAN+rVV10, optB88-vdW and RPBE are single points on those structures. optB88-vdW is close kin to rev-vdW-DF2, so their agreement shows little. RPBE has no dispersion, so it binds large fragments too weakly, to the slab and to each other. A star marks what is adsorbed. Energies are electronic, with no zero-point energy unless they say so. PET-MAD ran with D3 dispersion. The slab is Ru100, with its lowest 50 atoms held, in a cell of 1.69 nm² by 25 Å, with a dipole correction. Its k-mesh is 2×2 shifted for structures and 2×2 shifted for energies, which are extrapolated from a Gaussian smearing of 0.2 eV. Each energy had a search for lower electronic states. rev-vdW-DF2's also tested for a magnet, and the other methods have spin only where it found one. In a bond or a structure the slab's atoms are marked (s) and the layer's (l), and z is from the slab's highest atom under the layer alone. Atoms count as bonded within 1.22 times the sum of their covalent radii plus 0.1 Å, and hollows of different stacking aren't told apart. Wavenumbers are with the slab held still, so by the reduced mass the stretch of a bond to one of its atoms is too low, by up to about half where that atom is much the lighter. The layer is held still too, so the stretch of a heavy atom's bond to one of its light atoms can be several times too low. The layer's copies are spectators, and whatever the equation names is added to them. Every structure has that same count, which stay whole on the slab but are arranged anew, and its energy is taken against the layer alone, as its own search arranged it, which needn't be the lowest way. What is added can squeeze the spectators into the rest of a small cell, which can cost more than on a wide face at this coverage. Only a metal atom that is added, bare or in a complex, may bond to spectators, and not if one of its ligands is their like. Any other bond to one counts as another species, and so as another step. Whether such a layer would form, or last at a process's temperature, isn't tested here. Each reactant and product is at its lowest found, in a cell of its own with the whole layer. But Ru(cymene)(chd)* was sought by landing the free molecule, so a lower form may lie behind a barrier. A path may pass through such a form, and the values still count from the given one.", "the_layer_alone_in_rev-vdW-DF2": {"copies_by_their_bonds": {"C to 1 Ru (×5); H to 1 Ru": 1}}, "search": "The learned potential PET-MAD began 18 scans and 40 guesses with the bonds half made, tried tops in 64 further arrangements of the spectators, and refined the lowest. Another search began from a low pose of Ru(cymene)(chd)* that DFT had relaxed, and DFT also tried pulling that apart. DFT tried only the lowest few paths, and a lower one may exist. Moves between sites, of the spectators too, are taken to be faster than the step.", "known_errors": ["Against 15 barriers of small molecules on Ru, Rh, Ir and NiAl, derived from measurements (three are those of functionals that match molecular beams, one of them RPBE), the mean absolute error was 0.41 eV (46% of the mean size) in rev-vdW-DF2, 0.50 (55%) in r²SCAN+rVV10, 0.35 (39%) in optB88-vdW and 0.16 (18%) in RPBE. On average rev-vdW-DF2 put the 7 from the gas 0.56 eV (77%) too low, the 5 splittings on the surface 0.29 eV (31%) too low and the 3 recombinations 0.28 eV (22%) too high. In rev-vdW-DF2, 29 differences between them of over 0.2 eV (0.87 on average) were 58% off, and 86% had the right sign. So rev-vdW-DF2 missed our pass mark (0.2 eV and 25%, with differences under 50% off and 85% right in sign). RPBE met it. Trends between faces are barely tested. No measured case had a halogen, a precursor or a large ligand, or was on Mo or a silicide.", "In all 26 whole reactions that were checked against tabulated enthalpies (of metal halides, carbonyls and RuO₄), all four methods put the way from the gaseous precursor to the film too far uphill, by a mean 1.6 to 1.9 eV a molecule (47% to 57% of the mean size). Their spread doesn't show this error, and how it's shared among the steps is unknown.", "That check is of clean faces. Among spectators only two values were checked, water's binding among O on Ru and CO's barrier to burning among O on Rh (with 0.44 of a layer, against the measured 0.5), and the mean absolute error was 0.18 eV (20% of the mean size) in rev-vdW-DF2, 0.33 (37%) in r²SCAN+rVV10, 0.18 (21%) in optB88-vdW and 0.27 (30%) in RPBE. These are too few for a pass.", "A lower arrangement may exist. A fragment that is no step's reactant has seldom had such a start.", "Of 161 random states and tops on covered faces, a search twice as long from another seed found one lower by over 0.1 eV for 29 (18%), by 1.12 eV at most, and only a higher one for 25. It found one for 1 of the 2 that had none.", "In 14 random cases with no spin in the narrower cells, VASP's r²SCAN+rVV10 gave the saddles' heights over their two ends within 0.008 eV of this program's on average (1.0% of their mean size), and 0.04 eV at worst."], "outcome": "The top is a saddle that was converged on DFT's forces, with a negative curvature along its mode. DFT relaxations from its two sides gave the structures before and after it. Those could stop at 0.05 eV/Å, so either may be a shelf and no true minimum.", "top_above_the_reactants_eV": {"covered": {"rev-vdW-DF2": 0.54, "r²SCAN+rVV10": 0.57, "optB88-vdW": 0.66, "RPBE": 0.75, "range": "0.21 eV, 33% of their mean size (0.12 eV without RPBE)"}, "clean": {"rev-vdW-DF2": 0.08, "r²SCAN+rVV10": 0.05, "optB88-vdW": 0.15, "RPBE": 0.2}}, "top_above_the_free_molecule_eV": {"covered": {"rev-vdW-DF2": -4.6, "r²SCAN+rVV10": -5.26, "optB88-vdW": -4.38, "RPBE": -0.16, "range": "5.10 eV, 142% of their mean size (0.88 eV without RPBE)", "signs": "agree"}, "clean": {"rev-vdW-DF2": -5.59, "r²SCAN+rVV10": -6.35, "optB88-vdW": -5.35, "RPBE": -1.85}}, "rise_of_the_top_from_the_clean_face_eV": {"rev-vdW-DF2": 0.98, "r²SCAN+rVV10": 1.09, "optB88-vdW": 0.97, "RPBE": 1.69, "range": "0.72 eV, 61% of their mean size (0.12 eV without RPBE)", "signs": "agree"}, "entrance": "PET-MAD pressed the molecule through the layer onto the slab and lifted it off in several ways, and DFT relaxed only the highest point of the lowest one or two, with the height of its centre held and springs that keep its bonds from stretching far, which can raise it. A point whose layer then moved by over 0.8 Å is passed over, so the easiest way in may be lower. It lay 6.2 Å from the slab, and at 0.13 eV against the free molecule in rev-vdW-DF2. It was still 1.5 Å above the layer there, so that energy probably comes from bending the molecule or rearranging the layer, which weren't told apart. It may be a real cost of getting ready to bind, or may be the search's. The layer moved by up to 0.3 Å in that relaxation, so a point further in may lie higher.", "rates": {"about": "By transition-state theory, at kT/h over the highest in free energy of the top and the two sides, with no tunnelling, diffusion or count of equivalent paths. Where two fragments meet, a constant is per site, and is to be multiplied by both coverages. The adsorbate's atoms vibrate harmonically on a rigid slab, with imaginary modes and those under 50 cm⁻¹ raised to that, which understates the entropy of what is loosely bound. They leave out the layer's own vibrations and the entropy of its arrangements. The products apart have no energy here, so no rise to them is counted.", "°C": [200, 300, 400], "forward": {"rev-vdW-DF2_zero_point_change_to_the_top_eV": -0.1, "rev-vdW-DF2_prefactor_over_the_top_at_300_°C_per_s": "1.3e+13", "log10_rate_constant_per_s": {"rev-vdW-DF2": [8.3, 9.2, 9.8], "r²SCAN+rVV10": [8.0, 9.0, 9.6], "optB88-vdW": [7.0, 8.1, 8.9], "RPBE": [6.0, 7.3, 8.3], "range": [2.3, 1.9, 1.5], "range_without_RPBE": [1.3, 1.1, 0.9]}}, "from_the_gas": {"about": "Of an ideal gas that is trapped at every collision, and then either leaves or takes this step, on 15 sites a nm². It assumes a free way to where the path begins, which may be a ready hole in the layer, so the real chance may be orders of magnitude lower.", "collisions_per_site_and_s_at_10_Pa": [4500.0, 4100.0, 3800.0], "log10_chance_per_collision_if_the_way_in_is_free": {"rev-vdW-DF2": [0.0, 0.0, 0.0], "r²SCAN+rVV10": [0.0, 0.0, 0.0], "optB88-vdW": [0.0, 0.0, 0.0], "RPBE": [-2.9, -3.5, -3.9], "range": [2.9, 3.5, 3.9], "range_without_RPBE": [0.0, 0.0, 0.0]}}}, "in_rev-vdW-DF2": {"apart": {"Ru(cymene)(chd)*": "Ru to 5 Ru; C to 1 Ru (×7); C to 2 Ru", "H*": "H to 2 Ru"}, "along_the_path": {"before": {"eV_against_the_top_on_the_structures_mesh": 0.0, "parting_C32–H34_Å": 1.26, "bonded": "Ru to 5 Ru; C to 1 Ru (×10); H to 1 Ru"}, "top": {"eV_against_the_top_on_the_structures_mesh": 0.0, "parting_C32–H34_Å": 1.36, "bonded": "Ru to 5 Ru; C to 1 Ru (×10); H to 1 Ru"}, "after": {"eV_against_the_top_on_the_structures_mesh": -0.41, "parting_C32–H34_Å": 2.22, "bonded": "Ru to 5 Ru; C to 1 Ru (×9); H to 3 Ru"}}, "at_the_top": {"bonds_to_the_slab_Å": {"Ru1–Ru(s)": [2.5, 2.56, 2.56, 2.67, 2.71], "C6–Ru(s)": [2.31], "C7–Ru(s)": [2.17], "C9–Ru(s)": [2.53], "C11–Ru(s)": [2.18], "C22–Ru(s)": [2.37], "C26–Ru(s)": [2.2], "C28–Ru(s)": [2.17], "C30–Ru(s)": [2.18], "C32–Ru(s)": [2.27], "H34–Ru(s)": [1.77], "C38–Ru(s)": [2.21]}, "own_bonds_Å": {"C2–C6": 1.51, "C6–C7": 1.43, "C7–C9": 1.44, "C9–C11": 1.45, "C11–C12": 1.53, "C12–C14": 1.54, "C12–C18": 1.52, "C11–C22": 1.45, "Ru1–C24": 2.14, "C6–C24": 1.46, "C22–C24": 1.45, "C26–C28": 1.43, "C28–C30": 1.45, "C30–C32": 1.47, "C32–H34": 1.36, "C32–C35": 1.52, "Ru1–C38": 2.49, "C26–C38": 1.5, "C35–C38": 1.54}, "bader_charge_e": -0.79, "bader_charges_e": {"Ru1": 0.21, "C2": 0.02, "C6": -0.07, "C7": -0.11, "C9": -0.13, "C11": -0.09, "C12": 0.08, "C14": 0.02, "C18": 0.0, "C22": -0.13, "C24": -0.13, "C26": -0.12, "C28": -0.12, "C30": -0.12, "C32": -0.09, "C35": 0.05, "C38": -0.17}, "work_function_eV": {"the_layer_alone": 4.07, "with_it": 3.48}, "wavenumbers_cm-1": "412i 34 72 77 93 106 120 123 132 147 156 168 174 190 202 210 223 251 254 286 319 322 344 346 355 367 394 426 481 489 503 517 529 560 563 591 642 648 673 719 733 768 788 789 799 826 830 852 857 869 892 904 919 935 941 951 981 992 1011 1015 1030 1059 1081 1086 1096 1114 1116 1143 1147 1163 1170 1210 1227 1255 1259 1269 1286 1302 1324 1325 1340 1348 1358 1360 1374 1391 1398 1403 1408 1415 1422 1427 1438 1441 1446 1623 2593 2833 2841 2848 2916 2928 2935 2935 2946 2950 2966 2985 2987 2994 2996 3005 3029 3030 3039 3052 3055", "to_the_nearest_spectators_Å": ["H23–H(l) 1.93"], "structure_Å": "Ru1 0.00 0.00 0.59; C2 2.58 -1.75 2.71; H3 3.52 -2.17 2.32; H4 1.76 -2.44 2.45; H5 2.67 -1.73 3.82; C6 2.33 -0.37 2.17; C7 3.45 0.45 1.80; H8 4.47 0.06 1.91; C9 3.28 1.86 1.57; H10 4.21 2.45 1.49; C11 2.08 2.55 1.98; C12 2.15 3.90 2.69; H13 1.29 4.50 2.36; C14 2.05 3.70 4.21; H15 2.11 4.67 4.73; H16 2.88 3.07 4.57; H17 1.11 3.21 4.50; C18 3.41 4.71 2.37; H19 3.32 5.72 2.80; H20 4.32 4.25 2.77; H21 3.56 4.84 1.28; C22 0.93 1.70 2.23; H23 0.06 2.18 2.69; C24 1.05 0.27 2.44; H25 0.41 -0.19 3.21; C26 -3.53 -0.37 1.91; H27 -3.72 0.63 2.29; C28 -4.49 -1.40 2.14; H29 -5.46 -1.16 2.60; C30 -4.10 -2.80 2.05; H31 -4.87 -3.54 2.30; C32 -2.69 -3.16 2.28; H33 -2.56 -4.00 2.98; H34 -2.11 -3.89 1.28; C35 -1.74 -2.00 2.51; H36 -1.78 -1.72 3.58; H37 -0.70 -2.33 2.30; C38 -2.11 -0.79 1.65; H39 -1.49 0.10 1.96; Ru(s) -0.73 1.29 -1.49; Ru(s) 0.60 -1.21 -1.51; Ru(s) -2.04 -1.05 -0.55; Ru(s) 1.29 2.29 -0.04; Ru(s) 2.57 -0.12 -0.11; Ru(s) 3.84 2.15 -0.88; Ru(s) -4.63 -0.81 0.06; Ru(s) -3.30 -3.34 0.10; H(l) -0.69 3.89 2.22"}}, "doubts": ["Some of these results are doubtful; see the notes after them."], "notes_on_the_results": {"doubts": ["Ru(cymene)(chd)* has a ring that lies on the surface, and holds its Ru by only one carbon, so it's well on the way to splitting.", "On PET-MAD 6 of 56 starts of Ru(cymene)(chd)* broke up, so it may split where it reaches the slab, as most of those starts put it in a ready hole in the layer. Its state is only the lowest that stayed whole.", "Ru(cymene)(chd)* on the clean face has a ring that lies on the slab, and holds its Ru by only one carbon, so it's well on the way to splitting."]}, "run_times": ["a search for a fragment's layers with the learned potential PET-MAD (220 atoms): 4,286 s on 16 vCPUs (AMD EPYC).", "anneals by molecular dynamics, and relaxations with a learned potential, and not DFT (124 atoms): 98 s on one shared H100.", "relaxations with a learned potential, and not DFT (124 atoms): 2 s on one shared H100.", "rev-vdW-DF2 relaxation of a slab in our DFT code, 6 runs (124 atoms): 323 to 767 s each on 16 vCPUs (AMD EPYC, Intel Xeon).", "rev-vdW-DF2 single point on a slab in our DFT code, with a search for lower electronic states, 3 runs (124 to 163 atoms): 75 to 2,515 s each on 16 vCPUs (AMD EPYC, Intel Xeon).", "a search for a fragment's poses with the learned potential PET-MAD (139 atoms): 2,611 s on 16 vCPUs (AMD EPYC).", "a search for a step's saddles with the learned potential PET-MAD, 3 runs (139 to 163 atoms): 2,077 to 3,356 s each on 16 vCPUs (AMD EPYC, Intel Xeon).", "a search for a fragment's poses among spectators with the learned potential PET-MAD (163 atoms): 2,182 s on 16 vCPUs (Intel Xeon).", "rev-vdW-DF2 search for a saddle and its ends in our DFT code, with the learned potential PET-MAD choosing the steps, 3 runs (163 atoms): 1,618 to 8,187 s each on 16 vCPUs (AMD EPYC, Intel Xeon).", "r²SCAN+rVV10 single point on a slab in our DFT code, with a search for lower electronic states, 2 runs (124 to 163 atoms): 368 to 684 s each on 16 vCPUs (AMD EPYC, Intel Xeon).", "optB88-vdW single point on a slab in our DFT code, with a search for lower electronic states, 2 runs (124 to 163 atoms): 65 to 80 s each on 16 vCPUs (AMD EPYC).", "RPBE single point on a slab in our DFT code, with a search for lower electronic states, 2 runs (124 to 163 atoms): 64 to 129 s each on 16 vCPUs (AMD EPYC, Intel Xeon).", "rev-vdW-DF2 force constants of an adsorbate by finite differences in our DFT code, 7 runs (163 atoms): 1,305 to 2,854 s each on 16 vCPUs (AMD EPYC, Intel Xeon)."]}